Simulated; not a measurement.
{"formula": "ScAlCO", "space_group": "P6_3mc", "property": "point defect", "of": {"defect": "Sc vacancy"}, "method": {"name": "HSE06 supercell at one k-point, with the atoms held where r²SCAN left them after a search in PBEsol, and corrected for its size", "program": "VASP 6.6.1, with our DFT code for the band gap and the permittivities, and pydefect 0.10.1 for the correction", "known_error": "This sort of defect wasn't checked systematically, but donors' levels deeper than 0.1 eV were 0.3 eV from measured ones on average, and anion vacancies' 0.5 eV; it binds localised holes less deeply than our study in r²SCAN, by up to 2 eV in the widest gaps."}, "notes": ["Charges from +3 to −3 were calculated, in a supercell of 72 atoms whose images lie 9.7 Å apart. There, at one mean-value k-point, away from Γ, VASP relaxed 30 defect structures with PBEsol, and then, with r²SCAN, the best at each charge that the defect held. A relaxation stops, often at its first step in the second functional, once it is predicted to gain under 4 meV more in the first or 8 meV in the second, and that gain is counted. One that runs out of steps may have up to 50 meV left. The size correction (after Kumagai and Oba) uses a static permittivity of 13 to 22 by axis.", "At a charge of −1 or above, the vacancy's holes can bond the anions around it in many ways. So further starting structures brought those anions together, or moved one towards the empty site. The most promising new structures, if any, were also relaxed in r²SCAN, and count where it finds them clearly lower. A still lower one isn't ruled out.", "Only the nearest neighbours are listed, so longer bonds may be left out.", "The remaining notes are on the crystal's structure and ground state.", "The gap in r²SCAN is typically 20 to 30% too narrow, by our tests."], "caution": "Some of these results are doubtful; see the notes after them.", "values": {"host_band_gap_eV": 2.17, "stable_charges": null, "transition_levels": [{"charges": "+3/-2", "above_valence_band_eV": null, "below_conduction_band_eV": null}, {"charges": "-2/-3", "above_valence_band_eV": 0.98, "below_conduction_band_eV": 1.2}]}, "structure": {"cell": {"a": 3.245, "c": 10.177}, "sites": [["Sc", "2b", "1/3", "2/3", 0], ["Al", "2a", 0, 0, 0.2167], ["C", "2b", "1/3", "2/3", 0.6381], ["O", "2a", 0, 0, 0.3932]], "relaxed_in": "r²SCAN", "starting_structure": "a calculated one from the Materials Project"}, "ground_state": {"method": "r²SCAN", "program": "our DFT code", "energy_above_hull_meV_per_atom": 0, "magnetic_order": "none"}, "notes_on_the_results": {"notes": ["VASP then ran HSE06 on eight of the defect's structures and on the perfect cell, with the atoms held. Those are the states that were stable in r²SCAN or might become so, and the hybrid hasn't tested any other charge. The valence-band top is the perfect cell's highest level, moved by r²SCAN's step from its k-point to the true top, and the gap of 2.2 eV is HSE06's by our DFT code.", "As the Fermi level rises through the gap, the defect's charge seems to go from +3 to −2, then −3. (+3/−2) isn't settled: at a charge of 0, its hole might trap itself in so polar a crystal, and no distortion that would trap it was calculated. The charge of +3 may not be stable at all, since the state at a charge of 0 may lie lower. (−2/−3) lies 0.98 eV above the valence-band top and 1.20 eV below the conduction-band bottom.", "Counting from the valence-band top, the study from r²SCAN's energies, in the same gap, has (+3/−2) unsettled at 0.60 eV; (−2/−3) at 0.70 eV. That study's energy at a charge of −2 isn't plain r²SCAN's, whose self-interaction tends to spread a carrier. The trapped hole's energy is taken from its orbital, as calculated in the same structure without that carrier. Not all of that study's levels are settled.", "At a charge of −3, its 3 nearest O (at first 2.17 Å away) move about 0.25 Å outwards, and its 3 nearest C (at first 2.34 Å away) move about 0.1 Å outwards. At a charge of −2, with one unpaired electron and 57% of the atoms' spin on three C, its 3 nearest O (at first 2.17 Å away) move about 0.25 Å outwards, and its 3 nearest C (at first 2.34 Å away) move about 0.1 Å outwards. At a charge of +3, one C atom nearby moves 2.4 Å, into the empty site, and then has 2 C at 1.36 Å.", "With self-interaction taken out, the study in r²SCAN traps a hole 0.70 eV from the valence-band top, at a charge of −2. Methods can differ by half an eV or more on such a carrier, even on one structure.", "These further numbers aren't settled. By HSE06's own states, at +3, +2, +1, 0, −1, −2 and −3, (0/−1) lies 0.65 eV inside the valence band, and (+3/−2) lies 0.65 eV above the valence-band top. The energy of so spread a hole depends on the cell. At its one k-point, the perfect crystal's highest filled level lies 0.23 eV below the valence-band top, and the hole gains up to 0.16 eV by exchange with itself.", "The study in r²SCAN has these doubts, which the hybrid hasn't tested. With the Fermi level at the valence-band top, Al on Sc's site and a distant vacancy of Al together cost 0.9 eV less, so there this vacancy may turn into such a pair."]}, "run_times": {"this_property": ["Our DFT code, r²SCAN single point (8 atoms, 147 k-points): 4 s on 4 vCPUs (Intel Xeon 6975P-C).", "Our DFT code, HSE06 single point with band energies (8 atoms, 147 k-points, bands at 2 k-points): 23 s on 16 vCPUs (AMD EPYC).", "Our DFT code, r²SCAN single point with band energies (8 atoms, 243 k-points, bands at 4 k-points): 5 s on 4 vCPUs (AMD EPYC).", "Our DFT code, r²SCAN DFPT Γ-point phonons, permittivity and Born charges with their ground state (8 atoms, 243 k-points, 576-point k-mesh for the density and further k-points of its own for the field's response): 21 s on 16 vCPUs (AMD EPYC).", "pydefect, finite-size charge corrections, 45 runs: 2 to 4 s each on 4 vCPUs, summing to 2.1 min.", "Its runs, timed or not, include those on the perfect crystal, and the semilocal search for the defect's structures."]}}